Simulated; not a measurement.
{"fragment": "Co(acac)3", "formula": "CoC15H21O6", "covered_by": "acac*, 2 in the cell, or 1.3 a nm²", "abbreviations": {"acac": "acetylacetonate, C5H7O2"}, "face": "CoSi(100)", "about": "Part of a network of reactions for the thermal atomic layer deposition of CoSi on itself. The slab was cut from the crystal at rev-vdW-DF2's lattice (a = 4.419 Å), and is 7.5 Å thick, with its lowest 50% of atoms held and Co and Si outermost. In rev-vdW-DF2 it had the lowest surface energy, by only 1 to 3%, of 29 endings of 6 low-index faces that aren't polar, each in its smallest cell, at chemical potentials midway between those of the film's equilibria with its two neighbouring solids. In rev-vdW-DF2's tests of this slab with Cl, CO and an adatom, a finer k-mesh than the energies' moved an energy of adsorption by up to 0.008 eV (0.5%), a wider cell (where the site was the same) by 0.005 eV (0.3%), and more held layers by 0.01 eV (0.7%), where the percentages are of those energies' mean size. The clean slab has no moment in rev-vdW-DF2, but r²SCAN+rVV10 has a magnetic state that is 20 meV an atom lower, which isn't used.", "method": "Plane-wave PAW DFT in our DFT code. rev-vdW-DF2 made the structures and vibrations, from starts that learned potentials proposed, and r²SCAN+rVV10, optB88-vdW and RPBE are single points on those structures. optB88-vdW is close kin to rev-vdW-DF2, so their agreement shows little. RPBE has no dispersion, so it binds large fragments too weakly, to the slab and to each other. A star marks what is adsorbed. Energies are electronic, with no zero-point energy unless they say so. PET-MAD ran with D3 dispersion. The slab is Co64Si64, with its lowest 64 atoms held, in a cell of 1.56 nm² by 32.5 Å, with a dipole correction. Its k-mesh is 2×2 shifted for structures and 2×2 shifted for energies, which are extrapolated from a Gaussian smearing of 0.2 eV. Each energy had a search for lower electronic states. rev-vdW-DF2's also tested for a magnet, and the other methods have spin only where it found one. In a bond or a structure the slab's atoms are marked (s) and the layer's (l), and z is from the slab's highest atom under the layer alone. Atoms count as bonded within 1.22 times the sum of their covalent radii plus 0.1 Å, and hollows of different stacking aren't told apart. Wavenumbers are with the slab held still, so by the reduced mass the stretch of a bond to one of its atoms is too low, by up to about half where that atom is much the lighter. The layer is held still too, so the stretch of a heavy atom's bond to one of its light atoms can be several times too low. The layer's copies are spectators, and whatever the equation names is added to them. Every structure has that same count, which stay whole on the slab but are arranged anew, and its energy is taken against the layer alone, as its own search arranged it, which needn't be the lowest way. What is added can squeeze the spectators into the rest of a small cell, which can cost more than on a wide face at this coverage. Only a metal atom that is added, bare or in a complex, may bond to spectators, and not if one of its ligands is their like. Any other bond to one counts as another species, and so as another step. Whether such a layer would form, or last at a process's temperature, isn't tested here.", "the_layer_alone_in_rev-vdW-DF2": {"copies_by_their_bonds": {"C to 1 Co (×2); O to 1 Si (×2)": 2}}, "known_errors": ["Against 9 binding energies of H, O and small molecules on Ru, Rh and Ir, derived from measurements, the mean absolute error was 0.33 eV (29% of the mean size) in rev-vdW-DF2, 0.49 (43%) in r²SCAN+rVV10, 0.33 (29%) in optB88-vdW and 0.29 (25%) in RPBE. In rev-vdW-DF2, all of them were too strong. RPBE's error is mostly that of NH₃ and two alkanes, which it binds too weakly or not at all. In rev-vdW-DF2, 7 differences between them of over 0.2 eV (0.61 on average) were 25% off, and 100% had the right sign. So rev-vdW-DF2 missed our pass mark (0.2 eV and 25%, with differences under 50% off and 85% right in sign). Trends between faces are barely tested. No measured case had a halogen, a precursor or a large ligand, or was on Mo or a compound.", "In all 26 whole reactions that were checked against tabulated enthalpies (of metal halides, carbonyls and RuO₄), all four methods put the way from the gaseous precursor to the film too far uphill, by a mean 1.6 to 1.9 eV a molecule (47% to 57% of the mean size). Their spread doesn't show this error, and how it's shared among the steps is unknown.", "That check is of clean faces. Among spectators only two values were checked, water's binding among O on Ru and CO's barrier to burning among O on Rh (with 0.44 of a layer, against the measured 0.5), and the mean absolute error was 0.18 eV (20% of the mean size) in rev-vdW-DF2, 0.33 (37%) in r²SCAN+rVV10, 0.18 (21%) in optB88-vdW and 0.27 (30%) in RPBE. These are too few for a pass.", "A lower arrangement may exist. A fragment that is no step's reactant has seldom had such a start.", "Of 161 random states and tops on covered faces, a search twice as long from another seed found one lower by over 0.1 eV for 29 (18%), by 1.12 eV at most, and only a higher one for 25. It found one for 1 of the 2 that had none.", "In 14 random cases with no spin in the narrower cells, VASP's r²SCAN+rVV10 gave the saddles' heights over their two ends within 0.008 eV of this program's on average (1.0% of their mean size), and 0.04 eV at worst."], "search": "The learned potential PET-MAD relaxed 56 starts, and then 32 changes to the lowest. The starts brought the free molecule down onto the layer or into a hole in it, or took its poses from the clean face, so a lower form may lie behind a barrier. Another learned potential relaxed the lowest again. DFT relaxed 5 of the proposed structures.", "reaction": "Co(acac)3(g) → Co(acac)3*", "its_energy_eV": {"covered": {"rev-vdW-DF2": -0.92, "r²SCAN+rVV10": -1.05, "optB88-vdW": -1.2, "RPBE": 0.41, "range": "1.61 eV, 180% of their mean size (0.28 eV without RPBE)", "signs": "differ, but only by RPBE's"}, "clean": {"rev-vdW-DF2": -2.16, "r²SCAN+rVV10": -2.54, "optB88-vdW": -2.31, "RPBE": 0.79}}, "rise_from_the_clean_face_eV": {"rev-vdW-DF2": 1.24, "r²SCAN+rVV10": 1.49, "optB88-vdW": 1.11, "RPBE": -0.38, "range": "1.87 eV, 177% of their mean size (0.38 eV without RPBE)", "signs": "differ, but only by RPBE's"}, "in_rev-vdW-DF2": {"bonded": "no bond to the slab", "bonded_on_the_clean_face": "C to 1 Co (×2); O to 1 Si; O to 1 Co", "bonds_to_the_slab_Å": "none, and the nearest contact is 2.39 Å", "own_bonds_Å": {"C2–C6": 1.51, "Co1–O7": 1.89, "C6–O7": 1.28, "C6–C8": 1.4, "C8–C10": 1.4, "C10–C11": 1.51, "Co1–O15": 1.89, "C10–O15": 1.28, "C16–C20": 1.51, "Co1–O21": 1.88, "C20–O21": 1.28, "C20–C22": 1.41, "C22–C24": 1.41, "C24–C25": 1.51, "Co1–O29": 1.89, "C24–O29": 1.28, "C30–C34": 1.51, "Co1–O35": 1.89, "C34–O35": 1.28, "C34–C36": 1.4, "C36–C38": 1.4, "C38–C39": 1.51, "Co1–O43": 1.89, "C38–O43": 1.28}, "bader_charge_e": -0.03, "bader_charges_e": {"Co1": 1.44, "C2": 0.02, "C6": 0.76, "O7": -1.06, "C8": -0.06, "C10": 0.76, "C11": 0.02, "O15": -1.06, "C16": -0.01, "C20": 0.76, "O21": -1.05, "C22": -0.07, "C24": 0.75, "C25": -0.0, "O29": -1.05, "C30": 0.02, "C34": 0.76, "O35": -1.06, "C36": -0.06, "C38": 0.76, "C39": 0.02, "O43": -1.05}, "work_function_eV": {"the_layer_alone": 4.11, "with_it": 3.9}, "wavenumbers_cm-1": "4i 12 20 30 36 39 44 53 64 73 75 84 84 88 98 126 138 150 164 168 191 197 200 207 231 241 243 260 264 265 272 274 287 375 379 386 425 431 434 454 456 456 541 543 544 623 626 650 656 657 668 675 677 686 753 754 767 929 933 934 935 936 937 999 999 1003 1004 1008 1009 1014 1015 1017 1017 1018 1019 1171 1181 1184 1252 1262 1266 1321 1333 1335 1343 1344 1346 1390 1393 1397 1406 1408 1412 1416 1419 1420 1421 1427 1427 1445 1458 1462 1489 1508 1512 1536 1547 1560 2871 2894 2947 2952 2955 2958 2968 2975 3002 3006 3008 3012 3014 3014 3042 3049 3050 3051 3084 3113 3115", "to_the_nearest_spectators_Å": ["H41–H(l) 2.26", "O43–H(l) 2.50"], "structure_Å": "Co1 0.00 0.00 5.89; C2 2.84 0.39 8.91; H3 3.64 0.84 8.30; H4 2.36 1.20 9.47; H5 3.28 -0.33 9.61; C6 1.83 -0.26 7.99; O7 1.26 0.55 7.19; C8 1.60 -1.64 8.07; H9 2.17 -2.21 8.81; C10 0.67 -2.33 7.28; C11 0.49 -3.82 7.46; H12 1.15 -4.23 8.24; H13 0.68 -4.33 6.51; H14 -0.56 -4.03 7.73; O15 -0.07 -1.82 6.38; C16 -2.40 -1.44 2.83; H17 -2.83 -0.50 2.45; H18 -3.13 -1.90 3.51; H19 -2.19 -2.12 1.99; C20 -1.14 -1.10 3.60; O21 -1.35 -0.40 4.64; C22 0.12 -1.54 3.14; H23 0.14 -2.19 2.27; C24 1.34 -1.14 3.72; C25 2.65 -1.52 3.08; H26 3.33 -1.93 3.84; H27 3.13 -0.61 2.67; H28 2.52 -2.25 2.26; O29 1.46 -0.43 4.77; C30 -3.12 1.37 8.28; H31 -2.73 1.00 9.25; H32 -3.89 0.67 7.95; H33 -3.56 2.36 8.43; C34 -2.00 1.40 7.27; O35 -1.38 0.29 7.15; C36 -1.71 2.58 6.57; H37 -2.31 3.46 6.80; C38 -0.69 2.70 5.62; C39 -0.42 4.04 4.98; H40 -1.11 4.82 5.34; H41 -0.51 3.96 3.88; H42 0.61 4.35 5.19; O43 0.08 1.76 5.23; H(l) -2.13 4.41 2.37; H(l) 1.57 2.00 3.23"}, "notes": ["Co(acac)3* is bound differently on the clean face (C to 1 Co (×2); O to 1 Si; O to 1 Co), so the two faces' values are of unlike states."], "run_times": ["a search for a fragment's layers with the learned potential PET-MAD (268 atoms): 9,609 s on 16 vCPUs (AMD EPYC).", "anneals by molecular dynamics, and relaxations with a learned potential, and not DFT (156 atoms): 141 s on one shared H100.", "relaxations with a learned potential, and not DFT, 2 runs (156 to 199 atoms): 2 s each on one shared H100.", "rev-vdW-DF2 relaxation of a slab in our DFT code, 9 runs (156 to 199 atoms): 365 to 4,461 s each on 16 vCPUs (AMD EPYC, Intel Xeon).", "rev-vdW-DF2 single point on a slab in our DFT code, with a search for lower electronic states, 5 runs (156 to 199 atoms): 236 to 9,157 s each on 16 vCPUs (AMD EPYC, Intel Xeon).", "a search for a fragment's poses with the learned potential PET-MAD (171 atoms): 3,131 s on 16 vCPUs (AMD EPYC).", "a search for a fragment's poses among spectators with the learned potential PET-MAD (199 atoms): 3,288 s on 16 vCPUs (Intel Xeon).", "r²SCAN+rVV10 single point on a slab in our DFT code, with a search for lower electronic states, 2 runs (156 to 199 atoms): 281 to 428 s each on 16 vCPUs (AMD EPYC).", "optB88-vdW single point on a slab in our DFT code, with a search for lower electronic states, 2 runs (156 to 199 atoms): 95 to 118 s each on 16 vCPUs (AMD EPYC).", "RPBE single point on a slab in our DFT code, with a search for lower electronic states, 2 runs (156 to 199 atoms): 76 to 109 s each on 16 vCPUs (AMD EPYC, Intel Xeon).", "rev-vdW-DF2 force constants of an adsorbate by finite differences in our DFT code, 8 runs (199 atoms): 1,207 to 1,875 s each on 16 vCPUs (AMD EPYC, Intel Xeon)."]}